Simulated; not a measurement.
{"formula": "Bi3InTe6", "space_group": "R3m", "property": "lattice thermal conductivity", "of": {"temperature_K": 600}, "method": {"name": "the phonons' Boltzmann equation with three-phonon, four-phonon and isotope scattering, and wave-like tunnelling between branches, on forces from r²SCAN+rVV10", "program": "The DFT code, phono3py 4.13 and FourPhonon 1.3, with our own scripts for the force constants", "known_error": "In our tests near 300 K, some in PBEsol, crystals that were too anharmonic for this method or had imaginary modes came out at 0.3 to 4 times the measured value."}, "notes": ["The crystal is taken as perfectly ordered, and any mixing of its elements on one kind of site, as in a solid solution, would usually lower the conductivity, and greatly if their masses differ widely.", "An element's sites are numbered in the order in which the structure lists them.", "Wavevectors q are in the reciprocal axes of the conventional cell.", "The vibrations are calculated without spin–orbit coupling, which can shift them with such heavy atoms.", "The remaining notes are on the crystal's structure and ground state.", "Without spin–orbit coupling, the gap in r²SCAN+rVV10 of a compound of Pb, Bi or Po can be far wider than the real one, as it is in PbTe and Bi₂Te₃.", "With spin–orbit coupling a gap in r²SCAN+rVV10 is usually too narrow, so it needn't be nearer the real one than the gap without."], "caution": "Some of these results are doubtful; see the notes after them.", "values": {"conductivity_W_per_m_K": null}, "structure": {"cell": {"a": 4.355, "c": 62.169}, "sites": [["Bi", "3a", 0, 0, 0], ["Bi", "3a", 0, 0, 0.1032], ["Bi", "3a", 0, 0, 0.5028], ["In", "3a", 0, 0, 0.6027], ["Te", "3a", 0, 0, 0.1972], ["Te", "3a", 0, 0, 0.3001], ["Te", "3a", 0, 0, 0.4086], ["Te", "3a", 0, 0, 0.6944], ["Te", "3a", 0, 0, 0.8028], ["Te", "3a", 0, 0, 0.9127]], "relaxed_in": "r²SCAN+rVV10", "starting_structure": "a calculated one, made by putting other elements into a structure from the Materials Project or the Crystallography Open Database and relaxing it with the learned potential PET-OMat"}, "ground_state": {"method": "r²SCAN+rVV10", "program": "dft", "energy_above_hull_meV_per_atom": 11, "magnetic_order": "none"}, "notes_on_the_results": {"notes": ["The conductivity isn't settled, since in displacements as large as thermal motion's at 600 K the cubic forces are 31.1% of the harmonic ones, and we trust force constants of the lattice at rest only up to 30%. The fitted force constants give no imaginary phonon.", "Its phonons' widths are on average 11.2% of their frequencies, where we trust this perturbation theory only up to 8%. Without four-phonon scattering, whose calculated rates are unsure once they are so high, the mean width would be 7.4%. Much of the heat would pass by tunnelling between modes, which this method overestimates in a crystal of weakly bound layers, chains or molecules. The solution itself came to 0.43 W/(m K), as a mean over directions. That and the figures below may be far off, and count as no values. In our tests, crystals that were too anharmonic mostly came out at 0.4 to 0.9 times their measured conductivities, but CuI at 4 times. The force constants were fitted to the forces in 142 randomly displaced supercells, with Born charges found by perturbation theory with r²SCAN.", "By direction, the solution came to 0.54 W/(m K) in the plane of a and b, and 0.23 along c. The lowest isn't settled, since much of it is tunnelling between modes, which this method overestimates across weakly bound layers or chains.", "The heat capacity is 1.21 MJ/(m³ K). In displacements as large as classical thermal motion's, the cubic forces are 31% of the harmonic ones. The strongest bonds set that figure, which says little of a loosely held atom. Over all the modes, most of which carry little heat, the phonons' widths are on average 11.2% of their frequencies, and would be 7.4% without four-phonon scattering. Four-phonon collisions make 20% of the scattering of those that carry the heat.", "Half of the heat is carried by phonons below 25 cm⁻¹, and nine tenths below 83, in a spectrum that reaches 154. Half is carried by free paths of over 6.2 nm, in modes that hold 1.1% of the heat capacity. Half is carried by phonons that are faster than 1.2 km/s, and half by those that live longer than 5.0 ps. These medians follow whichever modes still carry the heat, so more scattering can raise them.", "By frequency, in steps of 20 cm⁻¹ from zero, the shares of the heat are 28, 48, 11, 3, 3 and 3%, with 4% above 120. By branch, counted from the lowest at each wavevector, the first 6 carry 19, 9, 17, 5, 22 and 7%, and the other 24 together 21%.", "These are the 8 modes with the largest shares of the heat on this mesh of 1,089 wavevectors, each with its number of equivalent wavevectors, its frequency, speed and lifetime, and their joint share: branch 3 at q = (0, 0, 1/3), ×2, 4 cm⁻¹, 2.1 km/s, 390 ps, 4.6%; branch 5 at q = (0, 1/11, 1/3), ×6, 22 cm⁻¹, 2.4 km/s, 10 ps, 3.3%; branch 5 at q = (0, 1/11, 2/3), ×6, 23 cm⁻¹, 2.4 km/s, 12 ps, 3.1%; branch 5 at q = (1/11, 0, 0), ×6, 23 cm⁻¹, 2.3 km/s, 8.2 ps, 2.6%; branch 5 at q = (0, 1/11, 1), ×6, 23 cm⁻¹, 2.2 km/s, 13 ps, 2.4%; branch 1 at q = (1/11, 0, 2/3), ×6, 11 cm⁻¹, 1.3 km/s, 28 ps, 2.1%; branch 5 at q = (1/11, 0, 1/3), ×6, 24 cm⁻¹, 2.3 km/s, 7.0 ps, 2.0%; branch 1 at q = (1/11, 0, 1/3), ×6, 11 cm⁻¹, 1.5 km/s, 15 ps, 1.8%. The modes nearest Γ also stand for the longer waves that the mesh misses, so their shares, and those of the lowest frequencies, depend on the mesh. The four-phonon rates are sampled at random, so the lifetime and share of a mode that is scattered mostly that way can be far off.", "It would be 20% higher without four-phonon scattering, the same with one isotope of each element, and 1% lower by relaxation times, which treat every collision as resisting the flow. Tunnelling between modes gives 37% of it, or 0.16 W/(m K), which is left out of the shares of the heat above. In grains of 100 nm, whose walls scatter every phonon, it is 0.40 W/(m K), or 93% as much. Of the heat in those grains, tunnelling aside, half is carried below 26 cm⁻¹ and nine tenths below 88, and the lowest three branches carry 42%. Tunnelling isn't calculated again for the mean values without four-phonon scattering, with one isotope of each element and in grains, but is held at 0.16 W/(m K).", "By the fitted force constants, the lowest optical mode at Γ is 16 cm⁻¹, moving the atoms mostly perpendicular to c, with 48% of its kinetic energy on Bi (19% on Bi1 and 15% on Bi3) and 43% on Te; and the lowest mode of the waves that double the cell, at q = (0, 0, 3/2), is 7 cm⁻¹, moving the atoms mostly perpendicular to c, with 52% of its kinetic energy on Bi (25% on Bi2 and 24% on Bi3) and 48% on Te (14% on Te3 and 13% on Te5). Under 40 cm⁻¹ the fit can be off by tens of cm⁻¹, and can hide a weak instability.", "At 600 K its phonons are strongly damped. Heat then also shifts their frequencies, which is left out, and can change the value by a third or more.", "A separate calculation of its harmonic spectrum, by frozen waves, found no imaginary mode at its own wavevectors."]}, "run_times": {"this_property": ["Drawing of randomly displaced supercells: 2 s on 4 vCPUs (AMD EPYC).", "r²SCAN+rVV10 single point, 146 runs: from 26 s (40 atoms, 18 k-points) to 1.7 min (50 atoms, 24 k-points) on 16 vCPUs (AMD EPYC), summing to 2.1 h.", "r²SCAN DFPT permittivity and Born charges with their ground state (10 atoms, 169 k-points, 484-point k-mesh for the density and further k-points of its own for the field's response): 4.2 min on 16 vCPUs (AMD EPYC).", "phono3py and FourPhonon, phonon Boltzmann transport with three-phonon scattering and randomly sampled four-phonon processes, after a fit of force constants to given forces (10 atoms, 1,089 three-phonon q-points): 6.0 min on 16 vCPUs (AMD EPYC).", "Together these used 36 vCPU-hours."]}}